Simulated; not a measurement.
{"formula": "VFe3Co2", "space_group": "C2/m", "property": "magnetic ground state among collinear orders", "method": {"name": "r²SCAN", "program": "dft", "known_error": "On metals of V to Ni other than oxides and halides in our tests, it told rightly whether a magnet has a net moment or is an antiferromagnet in 82 of 96, made strong magnets' net moments 14% too large on average, and gave moments to 13 of 22 that have no magnetic order. Its competing phases and elements may have used any of our builds. Put on one zero, their energies agreed within 0.13 meV per atom in nine of ten, but about one magnetic run in fifty ended in another state."}, "notes": ["The moments are spins alone, and a site's is that within a sphere whose radius is about 0.4 of its atom's shortest bond.", "A label such as Fe1 counts that element's sites, in the structure's order.", "Moments that are too large can reverse the polarisation's sign, as they do in iron.", "r²SCAN puts the magnetic metals Cr, Fe and Co too low in energy beside many of their compounds, so one that has been made can seem unstable, most of all where that element is among its competing phases.", "In our tests r²SCAN made most magnetic metals' net moments too large, a few by over half. A weak moment can be several times too large, and even a large one may not be real."], "caution": "Some of these results are doubtful; see the notes after them.", "structure": {"cell": {"a": 14.559, "b": 2.876, "c": 8.048, "beta": 123.73}, "sites": [["V", "4i", 0.0849, 0, 0.4551], ["Fe", "4i", 0.0836, 0, 0.9555], ["Fe", "4i", 0.2494, 0, 0.8714], ["Fe", "4i", 0.4164, 0, 0.7935], ["Co", "4i", 0.2491, 0, 0.3732], ["Co", "4i", 0.4161, 0, 0.2923]], "relaxed_in": "r²SCAN", "starting_structure": "a calculated one from the Alexandria database"}, "values": {"magnetic_order": "ferrimagnetic", "kind_of_order_is_decided_in_this_method": true, "net_moment_μB_per_formula_unit": 10.48, "magnetisation_T": 1.74, "site_moments_μB": {"V": -0.71, "Fe1": 2.86, "Fe2": 2.91, "Fe3": 2.62, "Co1": 1.82, "Co2": 1.73}, "spin_polarisation_at_fermi_level_percent": -2, "list_of_orders": [{"order": "parallel spins on Fe1, Fe2, Fe3, Co1 and Co2 with V opposed", "energy_meV_per_magnetic_atom": 0}, {"order": "spins opposed in none of the Co1–Fe2 pairs at 2.45 Å, none of the Co2–Fe1 pairs at 2.46 Å, none of the Co2–Fe2 pairs at 2.47 Å, none of the Fe1–Fe3 pairs at 2.48 Å and all of the Co1–Co1 pairs at 2.48 Å", "energy_meV_per_magnetic_atom": 23}, {"order": "spins opposed in none of the Co1–Fe2 pairs at 2.45 Å, none of the Co2–Fe1 pairs at 2.46 Å, none of the Co2–Fe2 pairs at 2.47 Å, half of the Fe1–Fe3 pairs at 2.48 Å and none of the Co1–Co1 pairs at 2.48 Å", "energy_meV_per_magnetic_atom": 87}, {"order": "spins opposed in all of the Co1–Fe2 pairs at 2.45 Å, none of the Co2–Fe1 pairs at 2.46 Å, none of the Co2–Fe2 pairs at 2.47 Å, none of the Fe1–Fe3 pairs at 2.48 Å and none of the Co1–Co1 pairs at 2.48 Å", "energy_meV_per_magnetic_atom": 136}, {"order": "Co opposed to Fe (spins opposed in all of the Co1–Fe2 pairs at 2.45 Å, all of the Co2–Fe1 pairs at 2.46 Å, all of the Co2–Fe2 pairs at 2.47 Å, none of the Fe1–Fe3 pairs at 2.48 Å and none of the Co1–Co1 pairs at 2.48 Å) (1.1 μB on Co)", "energy_meV_per_magnetic_atom": 259}]}, "ground_state": {"method": "r²SCAN", "program": "dft", "energy_above_hull_meV_per_atom": 85}, "notes_on_the_results": {"notes": ["By their coarse meshes of k-points, the list's energies can be several meV off.", "The polarisation is averaged over about 0.1 eV, and is negative since it favours the minority spin.", "Spins are opposed in all of the Fe3–V pairs at 2.46 Å and in none of the Co2–Fe1 pairs at 2.46 Å.", "This is the lowest state found from 47 collinear starts. The list's distances and energies, per V or Fe or Co atom, are from rougher runs with fewer k-points, on the structure relaxed from parallel spins. With the two compared states relaxed and with the full k-points, the best other state whose large spins aren't parallel lies 21 meV per V or Fe or Co atom higher. The list leaves out further states, from +102 up."]}}